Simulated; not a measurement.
{"material": "amorphous Si₉₅Sr₅ oxynitride with 13% N", "family": "silicate, aluminate and oxynitride glasses", "design": {"Al": 0, "Mg": 0, "Sr": 5, "La": 0, "Y": 0, "Sc": 0, "Ta": 0, "Ti": 0, "nitrogen": 13}, "nominal_atomic_percent": {"Si": 33.56, "Sr": 1.77, "O": 56.27, "N": 8.41}, "method": "A learned potential (a NEP fitted to r²SCAN) cooled 16 melts of about 402 atoms from 4189 K at 7 K/ps in LAMMPS. Anions were kept from pairing in the melts, and any percentage of N in the name is of the anions. The densities and neighbours are the potential's, at 300 K, over the 16 that stayed amorphous. The mean coordination counts the anions around a cation, which lie within 2.1 Å of Si and 3.3 Å of Sr, or 0.1 Å more for nitrogen. The neighbours are counted in the same way. The rest are means over small cells, which the potential quenched faster. r²SCAN in the DFT code relaxed the atoms without spin, in a cell whose volume the potential had set, and HSE06 was run on the result. A gap lies between a cell's highest filled and lowest empty levels at Γ, so tail and defect states count. The formation energy is from the elements' crystals and O₂ and N₂ molecules, with no correction. The quench is many orders of magnitude faster than any real melt's, and the glass has no hydrogen or pores, so a deposited film may be denser or lighter. This composition may crystallise, unmix or lose nitrogen when it is really melted.", "check_against_measurements": {"summary": "This method's density was compared with 56 measurements on bulk silicate, aluminate and oxynitride glasses, of which 23 were new after the potential's last refit. It was 4% low on average and 11% low at worst, in the only glass with Ta, and a change between two glasses was off by 3.7% (root mean square). Only one glass had Ti, and every one with nitrogen also had Mg, Sr, Sc, Y or La. The number density is the same quantity over the known mean mass, so it has the same errors. No deposited film was compared, and nor was any gap, formation energy or coordination number.", "properties": {"density": {"bar": "met", "least_change_taken_as_resolved": "8%"}, "number density": {"bar": "met", "least_change_taken_as_resolved": "8%"}}}, "density_g_per_cm3": {"mean": 2.469, "standard_error": 0.012}, "atoms_per_nm3": {"mean": 70.313, "standard_error": 0.32}, "mean_coordination": {"mean": 4.13, "standard_error": 0.006}, "formation_energy_ev_per_atom": {"mean": -2.632, "standard_error": 0.019}, "r2scan_gap_ev": {"mean": 3.761, "standard_error": 0.18}, "hse06_gap_ev": {"mean": 4.739, "standard_error": 0.202}, "each_glass_density_g_per_cm3": [2.491, 2.504, 2.482, 2.524, 2.431, 2.413, 2.443, 2.524, 2.435, 2.402, 2.443, 2.441, 2.419, 2.523, 2.548, 2.482], "neighbours": {"Si": {"O": {"number": 3.311, "distance_angstrom": 1.632}, "N": {"number": 0.695, "distance_angstrom": 1.726}}, "Sr": {"O": {"number": 5.354, "distance_angstrom": 2.733}, "N": {"number": 1.15, "distance_angstrom": 2.748}}}, "small_cells": {"asked": 6, "relaxed": 6, "with_hse06": 6, "whose_relaxation_ended_early": 0, "with_crystalline_order": 0}, "run_times": ["a learned potential's quench at 7 K/ps in LAMMPS, 4 melts to a run, 4 runs (402 atoms): 3,374 to 3,933 s each on 4 vCPUs (AMD EPYC).", "a learned potential's quench of 6 small cells in LAMMPS (77 atoms): 315 s on 4 vCPUs (AMD EPYC).", "r²SCAN relaxation, 6 runs (76 to 82 atoms): 20 to 42 s each on 16 vCPUs (AMD EPYC, Intel Xeon).", "r²SCAN single point, 6 runs (76 to 82 atoms): 5 to 26 s each on 16 vCPUs (AMD EPYC, Intel Xeon).", "HSE06 single point, 6 runs (76 to 82 atoms): 10 to 16 s each on 16 vCPUs (AMD EPYC, Intel Xeon)."]}